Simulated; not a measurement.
{"formula": "SrCo2Ge2", "space_group": "I4/mmm", "property": "pair of antisites", "of": {"defect": "Co and Ge on each other's sites", "charge": 0}, "method": {"name": "r²SCAN supercell, relaxed in a fixed cell", "program": "dft", "known_error": "It wasn't checked against measurement; in our tests larger cells changed it by up to 0.52 eV, and may change it by more where the two atoms aren't neighbours or leave their sites."}, "notes": ["Two nearby atoms of unlike elements, from among Co, Ge and Sr, were exchanged in an antiferromagnetic supercell of 60 atoms that repeats every 10.7 Å, and all atoms were relaxed in the fixed cell.", "The remaining notes are on the crystal's structure and ground state.", "r²SCAN can give a metal moments that are too large, or that the real one lacks, and can choose the wrong order."], "caution": "The crystal's structure or ground state is in some doubt; see the notes after the results.", "values": {"energy_to_exchange_two_nearby_atoms_eV": 2.48}, "structure": {"cell": {"a": 4.095, "c": 10.686}, "sites": [["Sr", "2a", 0, 0, 0], ["Co", "4d", 0, 0.5, 0.25], ["Ge", "4e", 0, 0, 0.3599]], "relaxed_in": "r²SCAN", "starting_structure": "a calculated one from the Materials Project"}, "ground_state": {"method": "r²SCAN", "program": "dft", "energy_above_hull_meV_per_atom": 0, "magnetic_order": "antiferromagnetic"}, "notes_on_the_results": {"notes": ["The cheapest pair that stays exchanged is Co–Ge (2.36 Å), whose exchange takes 2.48 eV.", "The mean distance to the atoms that were nearest to each site goes from 2.36 to 2.52 Å with Ge on Co's site (1 Co and 3 Ge, which end at 2.37 to 2.58 Å) and from 2.36 to 2.39 Å with Co on Ge's site (1 Ge and 3 Co).", "The exchanged atoms' moments: Co +1.8 μB, against −1.3 on its own site. Each is counted in a sphere whose size follows the atom's shortest bond, so part of a change can come from that. It has a net moment of 3.34 μB.", "A learned potential (PET-OMat) gave DFT its first guesses, and found no other low minimum by pushing the atoms around this pair, leaving aside any in which it goes back. Also relaxed: Co–Sr (5.31 Å) from a pushed guess, 2.01 eV higher; Co–Sr (5.29 Å), 2.14 eV higher; Co–Sr (5.31 Å) from its first guess, 2.96 eV higher. Part of that comparison is only on the relaxation's coarser k-points. Co–Sr (3.37 Å) doesn't count, since on relaxing one of the two atoms goes back to its own site. Further pairs were relaxed only with that potential, which puts Ge–Sr (3.25 Å) and Ge–Sr (3.27 Å) higher, though it can misrank them.", "The remaining notes are on the crystal's structure and ground state.", "In its magnetic order, a distortion strains the crystal by up to 0.3%, which is averaged out in the structure that is given."]}, "run_times": {"this_property": ["The learned potential PET-OMat, relaxations of a supercell with an antisite pair, 2 runs (60 atoms): 40 s (4 defect positions) and 52 s (2 defect positions) on 16 vCPUs (AMD EPYC).", "r²SCAN relaxation in a fixed cell, 8 runs (60 atoms, 16 k-points, spin-polarised): from 3.1 min (5 steps) to 15 min (21 steps) on 16 vCPUs (AMD EPYC), summing to 53 min.", "r²SCAN single point, 9 runs (spin-polarised): from 34 s (10 atoms, 864 k-points) to 19 min (60 atoms, 144 k-points) on 16 vCPUs (AMD EPYC), summing to 63 min.", "r²SCAN single point (10 atoms, 96 k-points, spin-polarised): 17 s on 4 vCPUs (AMD EPYC).", "Together these used 31 vCPU-hours.", "Its runs, timed or not, include those on the perfect crystal."]}}